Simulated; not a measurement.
{"conductor": "W (bcc)", "boundary": "Σ3 (111)[1-10] symmetric tilt boundary", "disorientation_deg": 60.0, "guest": "B", "series": ["The resistance that guests add to the Σ3 (111)[1-10] symmetric tilt boundary of W (bcc)", "The resistance that B adds to conductors' grain boundaries"], "method": "Landauer transmission at zero bias between two semi-infinite perfect crystals, from plane-wave PAW DFT in our DFT code, in r²SCAN, PBEsol, LAK (the meta-GGA of Lebeda, Aschebrock and Kümmel) and PBEsol+SOC (with spin–orbit coupling), all on one structure. The junction's potential comes from a slab of 54 atoms, with about 15 Å or more of each crystal, k-points that span 38 Å or more, a Gaussian smearing of 0.1 eV and no search for lower electronic states. Each crystal's potential comes from a bulk run of its own. The plane waves fade out smoothly around 330 eV in r²SCAN, 330 eV in PBEsol, 570 eV in LAK and 330 eV in PBEsol+SOC. The conductance per area, G, is averaged over the electrons' energies at 300 K, with the atoms at rest, and is summed over 1,621 inequivalent k-points in r²SCAN, which the program refined. With G₁ and G₂ the perfect crystals' ballistic conductances, the specific resistance is 1/G − (1/G₁ + 1/G₂)/2, a formula that takes the arriving electrons' directions to be randomised. 1 fΩ m² is 10⁻¹⁵ Ω m². Those sizes and methods are of the cell with 5.75 guests per nm². The clean boundary has the same cutoffs, in its own repeat.", "structure_found_by": "The clean boundary is flat, ordered and at 0 K. 3,312 trials on interatomic potentials, ranked by the learned potential PET-MAD, proposed its forms. r²SCAN relaxed the best in a periodic bicrystal, whose boundaries are about 14 Å apart, and this is the lowest that ended soundly, or the simplest that ties with it. It was then set between two perfect crystals at r²SCAN's lattice, which were held at the offset of that bicrystal's grains, and r²SCAN relaxed the 20 Å between them again, in a slab with about 7 Å or more of each. At 1.44 guests per nm², a learned potential proposed the guest's sites, r²SCAN relaxed 4 of them, and the lowest sound one was taken. Each denser cell starts from that site in a smaller repeat, with no new search, so it needn't be the lowest form at its coverage, and whether it would form wasn't calculated. Every cell was relaxed as a bicrystal with guests at one of its two boundaries, whose grains could part and slide, and then between perfect crystals as the clean one was. The guests are an ordered array, and not a random one. The dilute guest had no moment over 0.1 μB, so no cell has spin.", "tests": "On 15 ordered grain boundaries in 11 conductors, 25 Å of each crystal in the slab changed the resistance by at most 0.5%. Relaxing a region about 10 Å thicker around each of those boundaries changed its resistance by at most 2%. As a second code, SIESTA with TBtrans repeated 200 of our smaller ordered boundaries in PBEsol, on the same structures and by the same formula. Of those, 95 had a guest, and 183 were drawn at random. It gave no result on 2 more. Our DFT code's whole resistance differed from SIESTA's by a median 1.3%, and by at most 20%. In seven null tests, in which the guest was the host's own atom in a shaken supercell, the resistance came within 1.5% of the clean boundary's, and our margin for a real change is twice that. Without the refined run, what the guests add in the main method moved by a median 0.2% of the clean boundary's resistance, and by at most 3%, in 51 cells of 19 cases. A null test at copper's coherent twin was then 3.6% off, so without that run the margin is 7% at a boundary that reflects under a tenth.", "lab_check": "We found no usable measurement of what a known amount of an impurity adds to a boundary's resistance. On elemental metals' clean boundaries this method missed its lab check, as in earlier studies, since real polycrystals resisted up to several times as much.", "the_dilute_site": {"about": "In r²SCAN, PBEsol and RPBE, on r²SCAN's structures, scaled to each method's lattice, at a fixed length and at 0 K. A negative energy favours the boundary over the guest's lowest site in the bulk. In 20 tests, twice the area moved such an energy by about 0.04 eV on average (3 to 6% of the mean size), and by 0.2 eV at most. The lab check above isn't of these energies.", "sort": "an added atom", "distance_from_the_boundary's_plane_A": 0.0, "segregation_energy_eV": {"r²SCAN": -3.57, "PBEsol": -3.51, "RPBE": -3.23}}, "by_coverage": [{"guests_per_nm2": 1.44, "guests'_spacing_along_their_rows_and_between_those_A": [9.0, 7.7], "doubts": ["Some of these results are doubtful; see the notes after them."], "results": {"r²SCAN": {"specific_resistance_fOhm_m2": 1.4, "conductance_per_fOhm_m2": 0.3872, "perfect_crystal's_ballistic_conductance_per_fOhm_m2": 0.845, "percent_of_channels_reflected": 54.2, "program's_estimate_of_the_k_sum's_error_in_the_conductance_percent": 0.9}, "PBEsol": {"specific_resistance_fOhm_m2": 1.32, "conductance_per_fOhm_m2": 0.4169, "perfect_crystal's_ballistic_conductance_per_fOhm_m2": 0.929, "percent_of_channels_reflected": 55.1, "program's_estimate_of_the_k_sum's_error_in_the_conductance_percent": 0.9}, "LAK": {"specific_resistance_fOhm_m2": 1.62, "conductance_per_fOhm_m2": 0.3363, "perfect_crystal's_ballistic_conductance_per_fOhm_m2": 0.737, "percent_of_channels_reflected": 54.4, "program's_estimate_of_the_k_sum's_error_in_the_conductance_percent": 0.8}, "PBEsol+SOC": {"specific_resistance_fOhm_m2": 1.37, "conductance_per_fOhm_m2": 0.3791, "perfect_crystal's_ballistic_conductance_per_fOhm_m2": 0.791, "percent_of_channels_reflected": 52.1, "program's_estimate_of_the_k_sum's_error_in_the_conductance_percent": 0.9}}, "clean_boundary's_specific_resistance_fOhm_m2": {"r²SCAN": 1.47, "PBEsol": 1.41, "LAK": 1.67, "PBEsol+SOC": 1.44}, "added_resistance_fOhm_m2": {"r²SCAN": -0.07, "PBEsol": -0.09, "LAK": -0.06, "PBEsol+SOC": -0.07}, "added_as_percent_of_the_clean": {"r²SCAN": -5, "PBEsol": -6, "LAK": -3, "PBEsol+SOC": -5}, "agreement": "All 4 methods with a value have it lower the resistance, by 3% to 6%.", "in_r²SCAN": {"guest's_neighbours_within_1.25_times_its_shortest_bonds_A": {"W": [2.2, 2.2, 2.25, 2.25, 2.29, 2.29]}, "widening_over_the_clean_boundary_A": 0.05, "grains'_slide_from_the_start_A": 0.0, "largest_change_in_a_distance_under_3.5_A_from_the_start_A": 0.01, "guest's_Bader_charge_e": -1.06}, "notes_on_the_results": {"doubts": ["In r²SCAN and PBEsol and LAK and PBEsol+SOC this cell or the clean one lacks the second, refined self-consistent run, so their difference is less sure."]}}, {"guests_per_nm2": 2.87, "guests'_spacing_along_their_rows_and_between_those_A": [4.5, 7.8], "doubts": ["Some of these results are doubtful; see the notes after them."], "results": {"r²SCAN": {"specific_resistance_fOhm_m2": 1.39, "conductance_per_fOhm_m2": 0.3886, "perfect_crystal's_ballistic_conductance_per_fOhm_m2": 0.844, "percent_of_channels_reflected": 53.9, "program's_estimate_of_the_k_sum's_error_in_the_conductance_percent": 0.7}, "PBEsol": {"specific_resistance_fOhm_m2": 1.31, "conductance_per_fOhm_m2": 0.4192, "perfect_crystal's_ballistic_conductance_per_fOhm_m2": 0.93, "percent_of_channels_reflected": 54.9, "program's_estimate_of_the_k_sum's_error_in_the_conductance_percent": 0.8}, "LAK": {"specific_resistance_fOhm_m2": 1.6, "conductance_per_fOhm_m2": 0.3375, "perfect_crystal's_ballistic_conductance_per_fOhm_m2": 0.736, "percent_of_channels_reflected": 54.1, "program's_estimate_of_the_k_sum's_error_in_the_conductance_percent": 0.7}, "PBEsol+SOC": {"specific_resistance_fOhm_m2": 1.36, "conductance_per_fOhm_m2": 0.3819, "perfect_crystal's_ballistic_conductance_per_fOhm_m2": 0.792, "percent_of_channels_reflected": 51.8, "program's_estimate_of_the_k_sum's_error_in_the_conductance_percent": 0.9}}, "clean_boundary's_specific_resistance_fOhm_m2": {"r²SCAN": 1.47, "PBEsol": 1.41, "LAK": 1.67, "PBEsol+SOC": 1.44}, "added_resistance_fOhm_m2": {"r²SCAN": -0.08, "PBEsol": -0.1, "LAK": -0.07, "PBEsol+SOC": -0.09}, "added_as_percent_of_the_clean": {"r²SCAN": -6, "PBEsol": -7, "LAK": -4, "PBEsol+SOC": -6}, "agreement": "All 4 methods with a value have it lower the resistance, by 4% to 7%.", "in_r²SCAN": {"guest's_neighbours_within_1.25_times_its_shortest_bonds_A": {"W": [2.2, 2.2, 2.29, 2.29, 2.29, 2.29]}, "widening_over_the_clean_boundary_A": 0.07, "grains'_slide_from_the_start_A": 0.0, "largest_change_in_a_distance_under_3.5_A_from_the_start_A": 0.06, "guest's_Bader_charge_e": -1.08}, "notes_on_the_results": {"doubts": ["In r²SCAN and PBEsol and LAK and PBEsol+SOC this cell or the clean one lacks the second, refined self-consistent run, so their difference is less sure."]}}, {"guests_per_nm2": 5.75, "guests'_spacing_along_their_rows_and_between_those_A": [4.5, 3.9], "doubts": ["Some of these results are doubtful; see the notes after them."], "results": {"r²SCAN": {"specific_resistance_fOhm_m2": 1.83, "conductance_per_fOhm_m2": 0.3322, "perfect_crystal's_ballistic_conductance_per_fOhm_m2": 0.845, "percent_of_channels_reflected": 60.7, "program's_estimate_of_the_k_sum's_error_in_the_conductance_percent": 0.7}, "PBEsol": {"specific_resistance_fOhm_m2": 1.67, "conductance_per_fOhm_m2": 0.3637, "perfect_crystal's_ballistic_conductance_per_fOhm_m2": 0.929, "percent_of_channels_reflected": 60.8, "program's_estimate_of_the_k_sum's_error_in_the_conductance_percent": 0.8}, "LAK": {"specific_resistance_fOhm_m2": 2.15, "conductance_per_fOhm_m2": 0.2851, "perfect_crystal's_ballistic_conductance_per_fOhm_m2": 0.737, "percent_of_channels_reflected": 61.3, "program's_estimate_of_the_k_sum's_error_in_the_conductance_percent": 0.7}, "PBEsol+SOC": {"specific_resistance_fOhm_m2": 1.81, "conductance_per_fOhm_m2": 0.3253, "perfect_crystal's_ballistic_conductance_per_fOhm_m2": 0.793, "percent_of_channels_reflected": 59.0, "program's_estimate_of_the_k_sum's_error_in_the_conductance_percent": 0.9}}, "clean_boundary's_specific_resistance_fOhm_m2": {"r²SCAN": 1.47, "PBEsol": 1.41, "LAK": 1.67, "PBEsol+SOC": 1.44}, "added_resistance_fOhm_m2": {"r²SCAN": 0.36, "PBEsol": 0.26, "LAK": 0.48, "PBEsol+SOC": 0.37}, "added_as_percent_of_the_clean": {"r²SCAN": 24, "PBEsol": 19, "LAK": 28, "PBEsol+SOC": 26}, "agreement": "All 4 methods with a value have it raise the resistance, by 19% to 28%.", "in_r²SCAN": {"guest's_neighbours_within_1.25_times_its_shortest_bonds_A": {"W": [2.2, 2.2, 2.27, 2.27, 2.28, 2.28]}, "widening_over_the_clean_boundary_A": 0.15, "grains'_slide_from_the_start_A": 0.01, "largest_change_in_a_distance_under_3.5_A_from_the_start_A": 0.09, "guest's_Bader_charge_e": -1.07}, "notes_on_the_results": {"doubts": ["In r²SCAN and PBEsol and LAK and PBEsol+SOC this cell or the clean one lacks the second, refined self-consistent run, so their difference is less sure."]}}], "the_boundary": {"about": "In r²SCAN, for the clean boundary in the periodic bicrystal. A bond joins atoms within 3.83 Å. An atom is disturbed if its neighbours lie, as a root mean square, over a tenth of the shortest bond from their places in either grain.", "lattice_constants_A": [3.169, 3.169, 3.169], "energy_J_m2": 2.584, "excess_volume_A3_per_A2": 0.36, "repeat's_area_A2": 17.4, "the_boundary's_plane_is": "a mirror", "disturbed_atoms_per_nm2": 28.7, "net_bonds_missing_per_nm2": 23.0, "shortest_distances_A": {"bicrystal": {"W–W": 2.49}, "bulk": {"W–W": 2.74}}}, "structure_at_5.75_guests_per_nm2": {"guest's_place_among_the_atoms_between_counted_from_0": 11, "repeat_in_the_plane_A": [[4.4816, 0.0, 0.0], [2.2408, 3.8812, 0.0]], "lower_crystal": {"fills_the_heights_below_A": 4.297, "vectors_A": [[2.2408, -3.8812, 0.0], [4.4816, 0.0, 0.0], [2.2408, -1.2937, 0.9148]], "atoms_A": [["W", 4.472, 2.594, 6.584]]}, "atoms_between_A": [["W", 2.231, 1.301, 4.746], ["W", 4.472, 0.005, 5.673], ["W", 4.472, 2.594, 6.574], ["W", 2.231, 1.298, 7.503], ["W", 4.472, 0.005, 8.414], ["W", 4.472, 2.591, 9.33], ["W", 2.231, 1.298, 10.219], ["W", 4.472, 0.005, 11.192], ["W", 4.472, 2.595, 12.089], ["W", 2.231, 1.308, 12.866], ["W", 2.232, 3.776, 14.166], ["B", 4.473, 3.331, 14.166], ["W", 2.233, 1.307, 15.466], ["W", 4.473, 2.594, 16.243], ["W", 4.474, 0.004, 17.14], ["W", 2.233, 1.297, 18.112], ["W", 4.474, 2.59, 19.002], ["W", 4.474, 0.004, 19.917], ["W", 2.233, 1.297, 20.829], ["W", 4.474, 2.593, 21.757], ["W", 4.474, 0.003, 22.659], ["W", 2.234, 1.299, 23.585]], "upper_crystal": {"fills_the_heights_above_A": 24.034, "vectors_A": [[-2.2408, 3.8812, 0.0], [-4.4816, 0.0, 0.0], [-2.2408, 1.2937, 0.9148]], "atoms_A": [["W", 4.475, 2.593, 21.747]]}}, "run_times": ["r²SCAN relaxation between two leads, in our DFT code, 2 runs (37 to 38 atoms): 25 to 95 s each on 16 vCPUs (AMD EPYC, Intel Xeon 6975P-C).", "r²SCAN relaxation of a bicrystal and its third vector, in our DFT code, 2 runs (120 to 121 atoms): 61 to 123 s each on 32 vCPUs (AMD EPYC 9755, Intel Xeon).", "r²SCAN relaxation between two leads, in our DFT code, 2 runs (75 to 149 atoms): 92 to 533 s each on 32 vCPUs (AMD EPYC, Intel Xeon).", "r²SCAN transmission in our DFT code, 2 runs (107 to 213 atoms): 2,022 to 6,416 s each on 32 vCPUs (AMD EPYC, AMD EPYC 9755).", "PBEsol transmission in our DFT code, 2 runs (107 to 213 atoms): 1,933 to 11,989 s each on 32 vCPUs (AMD EPYC 9755).", "LAK transmission in our DFT code, in which at least one calculation stopped for want of memory (213 atoms): 1,215 s on 32 vCPUs (AMD EPYC 9755).", "LAK transmission in our DFT code, 2 runs (107 to 213 atoms): 1,163 to 17,737 s each on 32 vCPUs (Intel Xeon).", "PBEsol+SOC transmission in our DFT code, 2 runs (107 to 213 atoms): 381 to 2,430 s each on one H100.", "r²SCAN transmission in our DFT code, 2 runs (53 to 54 atoms): 352 to 1,868 s each on 16 vCPUs (AMD EPYC 9755).", "PBEsol transmission in our DFT code, 2 runs (53 to 54 atoms): 243 to 1,845 s each on 16 vCPUs (AMD EPYC 9755).", "LAK transmission in our DFT code, 2 runs (53 to 54 atoms): 334 to 2,904 s each on 16 vCPUs (AMD EPYC 9755, Intel Xeon).", "PBEsol+SOC transmission in our DFT code, 2 runs (53 to 54 atoms): 1,162 to 4,214 s each on 32 vCPUs (AMD EPYC 9755, Intel Xeon).", "r²SCAN relaxation of a bicrystal and its third vector, in our DFT code, 4 runs (30 to 61 atoms): 9 to 100 s each on 16 vCPUs (AMD EPYC, AMD EPYC 9R45, Intel Xeon, Intel Xeon 6975P-C)."]}